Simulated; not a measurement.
{"formula": "Sb3AsTe6", "space_group": "P2_1/m", "property": "one free layer's structure and bands, and the energy to peel it off the crystal", "method": {"name": "r²SCAN+rVV10, with HSE06 for the gap that is marked so", "program": "dft", "known_error": "In our tests its exfoliation energies lay within the wide scatter of measurements for three crystals and 35% under the one measurement for a fourth, the gaps of 11 monolayers were on average a fifth narrower than tunnelling spectra give on a substrate (which itself narrows them), and the ionisation energies of three dichalcogenides were within 0.15 eV of the usual values on a substrate, so that with the narrow gaps their affinities came out 0.4 to 0.6 eV too large, while wide-gap BN's ionisation energy was 1.5 eV too small. Those tests were all without HSE06."}, "notes": ["X lies along the layer's a, and Y along its b.", "The layer's other figures leave out spin–orbit coupling.", "The layer was relaxed with about 14 Å of vacuum between its images, keeping its symmetry, and wasn't tested for distortions or unstable vibrations. Its cell is converged to about 0.3% by its stress, with any steps made between relaxations in fixed cells.", "The space group and the ground state are the bulk crystal's, as are the sizes of the errors in the later notes, though their warnings about the method hold for the layer too.", "The remaining notes are on the crystal's structure and ground state.", "Without spin–orbit coupling, a narrow gap in r²SCAN+rVV10 of a compound of Sb, Te, Hg or Tl can be too wide as well as too narrow."], "caution": "Some of these results are doubtful; see the notes after them.", "structure": {"free_layer": {"layer_group_in_its_standard_setting": "p2_1/m11", "cell": {"a": 4.112, "b": 13.166, "gamma": 90.0}, "columns": ["element", "x", "y", "height_Å"], "atoms": [["Sb", 0.25, 0.5223, -5.221], ["Sb", 0.75, 0.5095, -1.714], ["Sb", 0.25, 0.0984, -1.266], ["Sb", 0.75, 0.9016, 1.266], ["Sb", 0.25, 0.4905, 1.714], ["Sb", 0.75, 0.4777, 5.221], ["As", 0.75, 0.896, -3.891], ["As", 0.25, 0.104, 3.891], ["Te", 0.25, 0.8877, -5.644], ["Te", 0.75, 0.3828, -4.452], ["Te", 0.75, 0.094, -3.508], ["Te", 0.25, 0.6504, -3.02], ["Te", 0.25, 0.8861, -1.076], ["Te", 0.25, 0.3612, -0.662], ["Te", 0.75, 0.6388, 0.662], ["Te", 0.75, 0.1139, 1.076], ["Te", 0.75, 0.3496, 3.02], ["Te", 0.25, 0.906, 3.508], ["Te", 0.25, 0.6172, 4.452], ["Te", 0.75, 0.1123, 5.644]], "relaxed_in": "r²SCAN+rVV10"}, "bulk_crystal": {"cell": {"a": 13.157, "b": 4.196, "c": 13.163, "beta": 112.34}, "sites": [["Sb", "2e", 0.0626, 0.25, 0.3101], ["Sb", "2e", 0.4157, 0.25, 0.8566], ["Sb", "2e", 0.6474, 0.25, 0.5666], ["As", "2e", 0.8007, 0.25, 0.0378], ["Te", "2e", 0.0518, 0.25, 0.9119], ["Te", "2e", 0.249, 0.25, 0.2529], ["Te", "2e", 0.399, 0.25, 0.0683], ["Te", "2e", 0.4418, 0.25, 0.6136], ["Te", "2e", 0.768, 0.25, 0.2225], ["Te", "2e", 0.8678, 0.25, 0.5258]], "relaxed_in": "r²SCAN+rVV10", "starting_structure": "a calculated one from the Alexandria database"}}, "values": {"exfoliation_energy_meV_per_Å2": 31.2, "exfoliation_energy_meV_per_atom": 86, "layer_band_gap_eV": 0.31, "layer_gap_is_direct": false, "layer_least_direct_gap_eV": 0.53, "layer_valence_top_at": "a point 0.2 of the way from Γ to X", "layer_conduction_bottom_at": "Y", "layer_band_gap_hse06_eV": 0.55, "layer_band_gap_with_spin_orbit_eV": 0.31, "layer_ionisation_energy_eV": 4.57, "layer_electron_affinity_eV": 4.26, "layer_magnetic_order": "none", "layer_thickness_between_outermost_nuclei_Å": 11.29, "layer_strain_when_freed_percent": {"least": -2.0, "greatest": 0.0}, "layer_spacing_in_the_crystal_Å": 12.17, "shortest_contact_between_layers_Å": 3.44}, "ground_state": {"method": "r²SCAN+rVV10", "program": "dft", "energy_above_hull_meV_per_atom": 42, "magnetic_order": "none"}, "notes_on_the_results": {"notes": ["Where the edges lie is less sure than the gap, since other valleys may come close.", "In HSE06, by the DFT code, at the same positions and without spin–orbit coupling, the layer's gap is 0.55 eV, indirect by 0.26 eV. The crystal's gap in HSE06 is 0.36 eV.", "In the DFT code's r²SCAN+rVV10, the layer's gap is 0.31 eV with spin–orbit coupling and 0.31 eV without. The gaps alone don't show whether it has inverted the bands. The edges weren't searched for, so the gap with it may be narrower.", "The shortest contact between the crystal's layers is Sb–Te, which may be partly a chemical bond, unlike those in the van der Waals crystals of our tests.", "The remaining notes are on the crystal's structure and ground state.", "The ground state's band edges weren't searched for again with spin–orbit coupling, so its gap with that may be too wide."]}, "run_times": {"this_property": ["r²SCAN+rVV10 single point, 20 runs (20 atoms): from 15 s to 25 s (both of those: 72 k-points) on 16 vCPUs (AMD EPYC), summing to 6.3 min.", "r²SCAN+rVV10 single point (20 atoms, 10 k-points, cell with vacuum): 27 s on 4 vCPUs (AMD EPYC).", "r²SCAN+rVV10 relaxation in a fixed cell, 4 runs (20 atoms, 24 k-points, cell with vacuum): from 31 s (6 steps) to 43 s (7 steps) on 16 vCPUs (AMD EPYC), summing to 2.5 min.", "r²SCAN+rVV10 single point with band energies, 4 runs (20 atoms, cell with vacuum): from 34 s (20 k-points, bands at 29 k-points) to 78 s (20 k-points, bands at 61 k-points) on 16 vCPUs (AMD EPYC), summing to 3.8 min.", "HSE06 single point with band energies, 4 runs (20 atoms): from 46 s (18 k-points, bands at 3 k-points) to 70 s (6 k-points, bands at 3 k-points, cell with vacuum) on 32 vCPUs (AMD EPYC), summing to 4.2 min.", "r²SCAN+rVV10+SOC single point with band energies (20 atoms, 10 k-points, bands at 14 k-points, cell with vacuum): 2.2 min on 16 vCPUs (AMD EPYC).", "Together these used 6.2 vCPU-hours."]}}